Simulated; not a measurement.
{"formula": "C18H14O4S3", "space_group": "P2_1", "property": "spin–orbit splittings at the band edges", "method": {"name": "r²SCAN with spin–orbit coupling", "program": "dft", "known_error": "In our tests on 11 semiconductors with no atom heavier than tellurium, r²SCAN's split-off energies were typically 5% under the measured ones (in Carrier and Wei, arXiv:cond-mat/0403409), while its gaps are usually too narrow, and its spin splittings have had only one test against measurement (Sakano et al., arXiv:1205.3005)."}, "notes": ["The bands, and so the gap, were made self-consistent with spin–orbit coupling, with no atom moved.", "Coordinates of k are in the reciprocal axes of the conventional cell.", "The remaining notes are on the crystal's structure and ground state.", "In a crystal of molecules, the gap in r²SCAN+rVV10 was typically 35 to 45% narrower than by G₀W₀ in our tests."], "structure": {"cell": {"a": 7.541, "b": 12.386, "c": 9.274, "beta": 111.76}, "sites": [["C", "2a", 0.0116, -0.0075, 0.2708], ["C", "2a", 0.0641, 0.5449, 0.6317], ["C", "2a", 0.0587, 0.5152, 0.8873], ["C", "2a", 0.0755, 0.3987, 0.2564], ["C", "2a", 0.1531, 0.1712, 0.8466], ["C", "2a", 0.2077, 0.619, 0.6975], ["C", "2a", 0.2017, 0.592, 0.9511], ["C", "2a", 0.2147, 0.4755, 0.281], ["C", "2a", 0.2773, 0.6451, 0.8553], ["C", "2a", 0.2698, 0.2971, 0.6811], ["C", "2a", 0.3022, 0.2429, 0.8314], ["C", "2a", 0.3665, 0.3266, 0.2297], ["C", "2a", 0.3838, 0.4349, 0.2678], ["C", "2a", 0.4134, 0.3579, 0.6771], ["C", "2a", 0.4354, 0.7243, 0.9005], ["C", "2a", 0.4411, 1, 0.7108], ["C", "2a", 0.4872, 0.7552, 0.7818], ["C", "2a", 0.4748, 0.2634, 0.9406], ["H", "2a", 0.0006, 0.4727, 0.9619], ["H", "2a", 0.0155, 0.5255, 0.5091], ["H", "2a", 0.0676, 0.9083, 0.7449], ["H", "2a", 0.0249, 0.2181, 0.8331], ["H", "2a", 0.1221, 0.9321, 0.3177], ["H", "2a", 0.1122, 0.1123, 0.752], ["H", "2a", 0.1357, 0.2864, 0.584], ["H", "2a", 0.1989, 0.5592, 0.3071], ["H", "2a", 0.2007, 0.1281, 0.9567], ["H", "2a", 0.2525, 0.611, 0.0735], ["H", "2a", 0.3155, 0.9616, 0.6252], ["H", "2a", 0.4262, 0.4073, 0.5853], ["H", "2a", 0.4176, 0.0061, 0.82], ["H", "2a", 0.4538, 0.0808, 0.6692], ["O", "2a", 0.2243, 0.7665, 0.4952], ["O", "2a", 0.2317, 0.8032, 0.1478], ["O", "2a", 0.3755, 0.9577, 0.0628], ["O", "2a", 0.4574, 0.6164, 0.5576], ["S", "2a", 0.1482, 0.2758, 0.217], ["S", "2a", 0.3412, 0.689, 0.6073], ["S", "2a", 0.4001, 0.8538, 0.1392]], "relaxed_in": "r²SCAN+rVV10", "starting_structure": "a measured one from the Crystallography Open Database"}, "values": {"r²SCAN_gap_without_the_coupling_eV": 2.63, "r²SCAN_gap_with_the_coupling_eV": 2.63, "valence_top_at": "zone-boundary point k = (0.5, 0, 0)", "conduction_bottom_at": "zone-boundary point k = (0.5, 0, −0.5)", "valence_spin_splitting_meV": 0, "valence_spin_splitting_coefficient_α_eV_Å": "under 0.05", "conduction_spin_splitting_meV": 0, "conduction_spin_splitting_coefficient_α_eV_Å": "under 0.05"}, "ground_state": {"method": "r²SCAN+rVV10", "program": "dft", "energy_above_hull_meV_per_atom": 277, "magnetic_order": "none"}, "notes_on_the_results": {"notes": ["Without the coupling, neither edge is a threefold level that lies clear of the other bands, so no split-off energy is given.", "Spins at the valence edge: the band's two branches lie within 1 meV of each other. Near the zone-boundary point k = (0.5, 0, 0) they have no splitting that is linear in k, or one with a coefficient under 0.05 eV Å.", "Spins at the conduction edge: the band's two branches lie within 1 meV of each other. Near the zone-boundary point k = (0.5, 0, −0.5) they have no splitting that is linear in k, or one with a coefficient under 0.05 eV Å.", "The remaining notes are on the crystal's structure and ground state.", "Its volume ends 7% smaller than in the measured structure from which it began. The calculation leaves out thermal and zero-point expansion."]}, "run_times": {"this_property": ["r²SCAN single point, 2 runs (78 atoms): 13 s (12 k-points) and 79 s (48 k-points) on 16 vCPUs (Intel Xeon).", "r²SCAN single point with band energies, 2 runs (78 atoms, 12 k-points): 34 s (bands at 31 k-points) and 69 s (bands at 63 k-points) on 16 vCPUs (Intel Xeon).", "r²SCAN+SOC single point with band energies (78 atoms, 12 k-points, with a search for the band edges over many further k-points): 7.0 min on 16 vCPUs (Intel Xeon).", "Together these used 2.7 vCPU-hours."]}}